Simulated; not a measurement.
{"formula": "SnGeO3", "space_group": "R-3", "property": "Bader charges", "method": {"name": "r²SCAN+rVV10, with Bader's analysis of the density", "program": "our DFT code", "known_error": "In our tests on over 100 crystals, our DFT code's and VASP's mean charges of an element differed by 0.01 e in the median, and by about 0.3 e at most, in perchlorates, where our DFT code's match a calculation with all the electrons."}, "notes": ["A Bader charge is not an oxidation state: in a salt it's usually smaller, and in an alloy it also counts how the atoms share the space.", "Our own script averages the atoms' charges, and gives any maximum of the density on a bond between two like atoms of a non-metal or metalloid to those atoms.", "The values leave out spin–orbit coupling.", "The remaining notes are on the crystal's structure and ground state.", "The gap in r²SCAN+rVV10 is typically 20 to 30% too narrow, by our tests."], "caution": "The crystal's structure or ground state is in some doubt; see the notes after the results.", "structure": {"cell": {"a": 4.924, "c": 20.86}, "sites": [["Sn", "6c", 0, 0, 0.1055], ["Ge", "6c", 0, 0, 0.3332], ["O", "18f", 0.0005, 0.3638, 0.0499]], "relaxed_in": "r²SCAN+rVV10", "starting_structure": "a calculated one from the Open Quantum Materials Database"}, "values": {"mean_charges_e": {"Sn": 1.41, "Ge": 2.55, "O": -1.32}, "mean_basin_volumes_Å3": {"Sn": 26.6, "Ge": 5.9, "O": 13.3}}, "ground_state": {"method": "r²SCAN+rVV10", "program": "our DFT code", "energy_above_hull_meV_per_atom": 22, "magnetic_order": "none"}, "notes_on_the_results": {"notes": ["The remaining notes are on the crystal's structure and ground state.", "Only estimates put some other structures of this formula higher, so one may still be lower. They rest partly on a stored DFT result in our DFT code's r²SCAN, shifted by a fit to the scale of our DFT code's r²SCAN+rVV10, and partly on structures that a learned potential relaxed, and DFT didn't."]}, "run_times": {"this_property": ["Our DFT code, r²SCAN+rVV10 single point with Bader charges (10 atoms, 320 k-points): 15 s on 4 vCPUs (AMD EPYC)."]}}